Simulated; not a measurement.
{"formula": "CaY2In3", "space_group": "P4/mmm", "property": "electric field gradients and quadrupole couplings", "method": {"name": "r²SCAN", "program": "dft", "known_error": "In our tests on 74 crystals, 83 quadrupole couplings of various elements lay typically 10% from the measured ones, and within 25% four times in five, though small ones can be far off."}, "notes": ["The gradients are for atoms at rest. Vzz is the tensor's principal value of largest size. A coupling is the size of eQVzz/h, for the isotope's tabulated quadrupole moment Q (Stone, IAEA, INDC(NDS)-0833, 2021). A site's number counts its element's sites in the structure's order.", "Spin–orbit coupling is left out, which can move the gradients at and beside In. In our tests it moved some heavy elements' by next to nothing, and Bi's in Bi₂Se₃ by over half."], "caution": "Some of these results are doubtful; see the notes after them.", "structure": {"cell": {"a": 3.725, "c": 11.661}, "sites": [["Ca", "1a", 0, 0, 0], ["Y", "2g", 0, 0, 0.3337], ["In", "1d", 0.5, 0.5, 0.5], ["In", "2h", 0.5, 0.5, 0.1697]], "relaxed_in": "r²SCAN", "starting_structure": "a calculated one from the Alexandria database"}, "values": {"sites": {"Ca": {"Vzz_1e21_V_per_m2": -0.22, "asymmetry": 0.0, "isotope": "43Ca", "quadrupole_coupling_size_MHz": 0.212, "highest_NQR_line_MHz": 0.045}, "Y": {"Vzz_1e21_V_per_m2": 1.37, "asymmetry": 0.0}, "In1": {"Vzz_1e21_V_per_m2": -3.12, "asymmetry": 0.0, "Vzz_axis": "along c", "isotope": "115In", "quadrupole_coupling_size_MHz": 58.2, "highest_NQR_line_MHz": 9.7}, "In2": {"Vzz_1e21_V_per_m2": -0.52, "asymmetry": 0.0, "Vzz_axis": "along c", "isotope": "115In", "quadrupole_coupling_size_MHz": 9.79, "highest_NQR_line_MHz": 1.63}}}, "ground_state": {"method": "r²SCAN", "program": "dft", "energy_above_hull_meV_per_atom": 16, "magnetic_order": "none"}, "notes_on_the_results": {"notes": ["At In2, a coarser mesh of k-points changes the gradient by 20%.", "By Löwdin's projections, In1's p orbital along the axis of Vzz holds 0.82 electrons, and the two across it 0.78 each on average; In2's p orbital along the axis of Vzz holds 0.81 electrons, and the two across it 0.78 each on average. These counts move charge from anions to cations, so they compare only between sites with like neighbours, and to about 0.03 electron. In our tests an imbalance of under 0.2 electron followed the gradient poorly.", "At Ca and Y, a coarser mesh of k-points may change the gradient by up to a quarter, or by 0.04 × 10²¹ V/m² where it is small."]}, "run_times": {"this_property": ["r²SCAN single point with electric field gradients (6 atoms, 2,420 k-points): 9 s on 16 vCPUs (AMD EPYC).", "r²SCAN single point with electric field gradients (6 atoms, 1,152 k-points): 13 s on 4 vCPUs (AMD EPYC).", "r²SCAN single point (6 atoms, 588 k-points): 14 s on 4 vCPUs (AMD EPYC).", "Together these used 4.2 vCPU-minutes."]}}